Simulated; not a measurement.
{"formula": "VO2F", "space_group": "P1", "property": "relaxed structure and formation energy", "method": {"name": "r²SCAN", "program": "dft", "known_error": "On oxides and halides in our tests, it missed measured formation enthalpies by 0.07 eV per atom and volumes by 1% on average. Its competing phases and elements may have used any of our builds. Put on one zero, their energies agreed within 0.13 meV per atom in nine of ten, but about one magnetic run in fifty ended in another state."}, "notes": ["DFT took every step of the relaxation. No distortion of lower symmetry was looked for, except any that an order of spins or orbitals brings, so the crystal may be unstable against one.", "The hull is built from a list of measured and predicted phases of these elements, in the same method. Most of those were relaxed by a learned potential and then loosely by DFT, which in a few left the potential's cell as it was.", "In our tests the cohesive energies of 22 transition metals missed by 0.4 eV per atom on average, and a compound carries its elements' errors in proportion.", "A label such as V1 counts that element's sites, in the structure's order.", "The formation energy is relative to bcc V, O₂ molecules and F₂ molecules.", "The gap in r²SCAN is typically 20 to 30% too narrow, by our tests."], "values": {"formation_energy_eV_per_atom": -2.614, "energy_above_hull_meV_per_atom": 28, "cohesive_energy_eV_per_atom": 5.42, "band_gap_eV": 1.86, "gap_is_direct": false, "least_direct_gap_eV": 1.88, "density_g_per_cm3": 3.4, "volume_Å3_per_atom": 12.46, "magnetic_order": "none", "dimensions_of_bonding": 3, "is_polar": true, "nearest_neighbours_Å": {"V–O": 1.59, "V–F": 1.85}, "neighbours": {"V1 and V2": "4 O (2 at 1.59 to 1.71, 1 at 1.96 to 1.98 and 1 at 2.30 to 2.33 Å) and 2 F at 1.85 to 1.94 Å [VO₄F₂ octahedron, uneven bonds, angles 77 to 104°]", "V3 and V4": "4 O (3 at 1.60 to 1.83 and 1 at 2.23 to 2.32 Å) and 2 F at 1.91 to 2.09 Å [VO₄F₂ octahedron, uneven bonds, angles 75 to 105°]", "O1, O5, O6 and O8": "2 V (1 at 1.59 to 1.61 and 1 at 2.23 to 2.33 Å) (151 to 163° apart)", "O2 and O4": "2 V at 1.69 to 1.83 Å (172 to 175° apart)", "O3 and O7": "2 V (1 at 1.66 to 1.69 and 1 at 1.96 to 1.98 Å) (141 to 163° apart)", "F1 and F3": "2 V at 1.91 to 2.05 Å (136 to 138° apart)", "F2": "2 V at 1.92 and 1.94 Å (177° apart)", "F4": "2 V at 1.85 and 2.09 Å (141° apart)"}, "shortest_distances_of_other_pairs_Å": {"V–V": 3.44}, "lowest_mixture_of_other_formulas": [{"formula": "V2O3F4", "space_group": "C2/c", "share_of_atoms": 0.562, "formation_energy_eV_per_atom": -2.771, "structure_is_from": "our own calculations"}, {"formula": "V2O5", "space_group": "P4/n", "share_of_atoms": 0.438, "formation_energy_eV_per_atom": -2.478, "structure_is_from": "our own calculations"}], "energy_above_that_mixture_meV_per_atom": 28}, "structure": {"cell": {"a": 5.075, "b": 5.216, "c": 8.946, "alpha": 76.08, "beta": 75.23, "gamma": 61.53}, "sites": [["V", "1a", 0, 0, 0], ["V", "1a", 0.2032, 0.2533, 0.2524], ["V", "1a", 0.441, 0.5074, 0.5027], ["V", "1a", 0.7301, 0.7654, 0.7477], ["O", "1a", 0.037, 0.5501, 0.142], ["O", "1a", 0.1084, 0.6409, 0.6274], ["O", "1a", 0.1709, 0.9914, 0.1411], ["O", "1a", 0.3134, 0.3675, 0.3797], ["O", "1a", 0.4463, 0.7944, 0.3895], ["O", "1a", 0.5438, 0.0615, 0.6386], ["O", "1a", 0.8035, 0.8802, 0.8825], ["O", "1a", 0.9494, 0.3053, 0.8922], ["F", "1a", 0.3639, 0.7399, 0.884], ["F", "1a", 0.6067, 0.1311, 0.1283], ["F", "1a", 0.6842, 0.4855, 0.6411], ["F", "1a", 0.8699, 0.2348, 0.3912]], "relaxed_in": "r²SCAN", "before_relaxation": {"source": "a calculated one from the Materials Project", "space_group": "P1", "cell": {"a": 5.162, "b": 5.24, "c": 9.094, "alpha": 75.95, "beta": 75.5, "gamma": 61.37}, "sites": [["V", "1a", 0, 0, 0], ["V", "1a", 0.2048, 0.2556, 0.2509], ["V", "1a", 0.4378, 0.514, 0.5024], ["V", "1a", 0.7316, 0.7697, 0.7472], ["O", "1a", 0.0407, 0.561, 0.1363], ["O", "1a", 0.1082, 0.6532, 0.632], ["O", "1a", 0.1839, 0.9982, 0.1369], ["O", "1a", 0.2973, 0.3893, 0.3812], ["O", "1a", 0.4406, 0.8123, 0.3895], ["O", "1a", 0.5393, 0.0714, 0.6349], ["O", "1a", 0.7908, 0.8949, 0.8859], ["O", "1a", 0.9445, 0.3141, 0.8898], ["F", "1a", 0.361, 0.7432, 0.8806], ["F", "1a", 0.6141, 0.1428, 0.1348], ["F", "1a", 0.6926, 0.4894, 0.637], ["F", "1a", 0.8631, 0.2456, 0.3845]]}}, "notes_on_the_results": {"notes": ["Through its 4 O and 2 F, each V shares corners with 6 V (V–O/F–V 136 to 177°).", "The strongest bonds, judged by their lengths, form a three-dimensional network, which would be layers without the V–O bonds of 2.23 Å or more.", "Another structure of this formula, one from the Materials Project in space group Cc, lies 24 meV per atom below the crystal. That structure has a formation energy of −2.639 eV per atom and 12.1 Å³ per atom, and is listed with 8 atoms in its primitive cell. On its own mesh of k-points, that structure's gap is 1.8 eV in r²SCAN.", "The V₂O₅ in the mixture lies 12 meV per atom below a measured form, which is in space group Pmmn (COD 2020756).", "No moments survive from a start with parallel spins.", "The band gap is indirect, from Γ to the zone-boundary point k = (0, 0.5, 0.5). The least direct gap lies at Γ. Here k is in the reciprocal axes of the conventional cell."]}, "run_times": {"relaxation_and_ground_state": ["The learned potential PET-OMat, first guess at the structure, which DFT may not use (16 atoms): 15 s on 4 vCPUs (Intel Xeon).", "r²SCAN single point, 4 runs (16 atoms): from 12 s (48 k-points, spin-polarised) to 15 s (224 k-points) on 16 vCPUs (AMD EPYC), summing to 52 s.", "r²SCAN relaxation, 4 runs (16 atoms): from 9 s (60 k-points, 2 steps) to 30 s (48 k-points, 17 steps) on 16 vCPUs (AMD EPYC), summing to 58 s.", "r²SCAN single point with band energies (16 atoms, 60 k-points, bands at 133 k-points): 13 s on 16 vCPUs (AMD EPYC).", "r²SCAN single point with band energies (16 atoms, 60 k-points, bands at 14 k-points): 14 s on 4 vCPUs (AMD EPYC).", "Together these used 35 vCPU-minutes."]}}